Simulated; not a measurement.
{"formula": "Hf(SO4)2", "space_group": "Pnma", "property": "effective masses", "method": {"name": "r²SCAN without spin–orbit coupling or phonons, as the bare bands' conductivity masses, averaged over each edge's carriers at 300 K", "program": "The DFT code and BoltzTraP2 26.3.1", "known_error": "We have no test on bands as narrow as its holes', whose masses depend strongly on the functional, and whose real carriers often hop as small polarons, while in our tests the electrons' masses of 12 semiconductors were 8% off HSE06's."}, "notes": ["A carrier's mass is the harmonic mean over directions.", "The distance to the next band is the least at one k-point, among the states within 0.1 eV of the edge.", "Coordinates of k are in the reciprocal axes of the conventional cell.", "The remaining notes are on the crystal's structure and ground state.", "The gap in r²SCAN is typically 20 to 30% too narrow, by our tests."], "structure": {"cell": {"a": 8.594, "b": 5.447, "c": 10.913}, "sites": [["Hf", "4c", 0.2448, 0.25, 0.1036], ["S", "4c", 0.1467, 0.25, 0.4072], ["S", "4c", 0.4986, 0.25, 0.6554], ["O", "4c", 0.07, 0.25, 0.9677], ["O", "4c", 0.1077, 0.25, 0.746], ["O", "4c", 0.2612, 0.25, 0.307], ["O", "4c", 0.4869, 0.25, 0.1428], ["O", "8d", 0.1057, 0.5327, 0.1621], ["O", "8d", 0.1674, 0.0287, 0.4825]], "relaxed_in": "r²SCAN", "starting_structure": "a calculated one from the Materials Cloud three-dimensional crystals database, as copied in the data set Massive Atomic Diversity"}, "values": {"electron_mass_mₑ": 1.6, "electron_masses_by_direction_mₑ": {"along b": 0.62, "along c": 4.0, "along a": 31}, "electron_density_of_states_mass_mₑ": 4.5, "effective_density_of_conduction_states_at_300_K_per_cm3": 2.4e+20, "conduction_bottom_at": "near k = (0.37, 0, 0)", "distance_to_the_next_conduction_band_eV": 0.0, "hole_mass_mₑ": 8.2, "hole_masses_by_direction_mₑ": {"along b": 4.3, "along a": 12, "along c": 18}, "hole_density_of_states_mass_mₑ": 10, "effective_density_of_valence_states_at_300_K_per_cm3": 8.2e+20, "valence_top_at": "Γ", "distance_to_the_next_valence_band_eV": 0.0}, "ground_state": {"method": "r²SCAN", "program": "dft", "energy_above_hull_meV_per_atom": 0, "magnetic_order": "none"}, "notes_on_the_results": {"notes": ["The conduction band comes within 0.02 eV of its bottom at Γ too."]}, "run_times": {"this_property": ["r²SCAN single point with band energies, 6 runs (44 atoms, 24 k-points): from 9 s (bands at 4 k-points) to 65 s (bands at 320 k-points) on 16 vCPUs (AMD EPYC), summing to 4.0 min.", "r²SCAN single point with band energies (44 atoms, 24 k-points, bands at 2 k-points): 26 s on 4 vCPUs (AMD EPYC).", "BoltzTraP2, band interpolation and Boltzmann transport (44 atoms, 17 bands, 420 irreducible k-points): 10 s on 4 vCPUs (Intel Xeon).", "Together these used 66 vCPU-minutes."]}}